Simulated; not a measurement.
{"guest": "Mo", "face": "C54-TiSi₂(111)", "about": "Mo in place of Si, from the face inwards. That bears on whether it gathers at the face of a growing film of TiSi2, or is buried in it. The face was cut from the crystal with a = 4.81, b = 8.27, c = 8.54 Å, with Si outermost.", "method": "Plane-wave PAW DFT in VASP 6.6.1, with its usual datasets at 450 eV. rev-vdW-DF2 made the structures, from the proposals of the learned potential PET-MAD. RPBE, BEEF-vdW and r²SCAN+rVV10 are single points on those, with all lengths scaled to each one's own lattice. The face is an ideal one, in a small cell with no other defect, and energies are electronic unless they say otherwise. The slab is Ti18Si36, 10.6 Å thick with its lowest 15 atoms held, in a cell of 0.68 nm² by 24.4 Å. Its k-mesh is 3×2 shifted for structures and 5×4 shifted for energies, which are extrapolated from a Gaussian smearing of 0.2 eV, and have a dipole correction. The slab's runs have no spin, and each state was tested for a magnet from one start in rev-vdW-DF2. As the clean slab relaxed, an atom moved by 1.07 Å from the ideal cut. Against rev-vdW-DF2's, lengths are +0.7% in RPBE, -0.1% in BEEF-vdW, -0.4% in r²SCAN+rVV10. The guest is counted from solid Mo, and the atom that it replaces from solid Si, which needn't be in equilibrium with this compound.", "search": "One Si atom was replaced in each of 4 of its planes. At each site, PET-MAD relaxed 32 starts up to 1.5 Å off the site, and DFT the lowest one or two that stayed within 2.4 Å of it and left the other atoms on theirs. Any structure in which whole planes of the film had slid was set aside, even if lower, since these values are for the unfaulted film. The guest may be lower between the atoms, on top of the face, or where a neighbour has filled the site, none of which is sought here, and nor is any barrier.", "known_errors": ["Our check against measurements, mostly quoted ones, had only lone atoms in pure metals, with no halogen and only two on a lattice site. It added the interstitials' zero-point energies. For the deepest H's energy against the enthalpy of solution in the bulk, in 14 cases (H), rev-vdW-DF2 was off by a mean 0.11 eV (24% of their mean size), and by 21% in the changes between them, which met our mark. The first figure is 42% in RPBE, 52% in BEEF-vdW and 23% in r²SCAN+rVV10. For the face's state against the deepest, beside the enthalpy of segregation, in 15 cases (C, S, Si and H), rev-vdW-DF2 was off by a mean 0.29 eV (23% of their mean size), and by 56% in the changes between them, which missed our mark. The first figure is 25% in RPBE, 25% in BEEF-vdW and 30% in r²SCAN+rVV10. Those on a lattice site were off by 0.70 eV (50%) and 0.75 eV (79%), against measurements that we had marked beforehand as weak.", "In random samples, the differences between a case's states and tops moved by a mean 0.01 eV (1% of their mean size) and at most 0.10 eV, in 174 cases, with two more k-points each way in rev-vdW-DF2. Lone atoms' formation energies then moved by a mean 0.01 eV (1% of their mean size) and at most 0.14 eV, in 171 cases. The Bader charges' grid wasn't tested.", "Our DFT code, a second code with its own datasets, differed on the energies between states and tops by a mean 0.02 eV (1% of their mean size) and at most 0.14 eV, in 122 cases, and in r²SCAN+rVV10 by a mean 0.02 eV (1% of their mean size) and at most 0.15 eV, in 122 cases. It didn't repeat the formation energies.", "On lattice sites, a larger slab moved those differences in rev-vdW-DF2 by a mean 0.11 eV (13% of their mean size) and at most 0.53 eV, in 18 cases, and the formation energies by a mean 0.09 eV (5% of their mean size) and at most 0.59 eV, in 20 cases.", "Between the atoms, a larger slab moved those differences in rev-vdW-DF2 by a mean 0.08 eV (4% of their mean size) and at most 0.37 eV, in 9 cases, and the formation energies by a mean 0.05 eV (4% of their mean size) and at most 0.20 eV, in 9 cases.", "With three times the starts, on the same potential, 1 of 119 states and 1 of 15 tops were new or over 0.05 eV lower."], "sites": [{"site_under_the_outermost_atoms_Å": 0.0, "the_guest_lies": "in the site", "formation_energy_eV": {"rev-vdW-DF2": 1.81, "RPBE": 1.7, "BEEF-vdW": 1.72, "r²SCAN+rVV10": 1.9, "range": "0.20 eV, 11% of their mean size", "signs": "agree"}, "energy_over_that_at_4.4_Å_eV": {"rev-vdW-DF2": 0.17, "RPBE": 0.13, "BEEF-vdW": 0.09, "r²SCAN+rVV10": 0.23, "range": "0.14 eV, 90% of their mean size", "signs": "agree"}, "in_rev-vdW-DF2": {"move_off_the_site_Å": 0.21, "height_over_the_clean_face's_outermost_atoms_Å": -0.06, "nearest_neighbours_Å": {"Si": [2.39, 2.48], "Ti": [2.47, 2.57, 2.72]}, "bader_charge_e": -0.39, "largest_move_of_a_film_atom_Å": 0.21, "it_and_its_neighbours_Å": "Mo 0.00 0.00 -0.06; Si 0.30 0.33 -2.40; Ti -1.86 1.34 -0.96; Si 0.49 2.40 -0.45; Ti 1.82 -1.54 -1.00; Ti -1.28 -1.66 -1.78"}}, {"site_under_the_outermost_atoms_Å": 0.6, "the_guest_lies": "in the site", "formation_energy_eV": {"rev-vdW-DF2": 2.16, "RPBE": 2.07, "BEEF-vdW": 2.16, "r²SCAN+rVV10": 2.26, "range": "0.19 eV, 9% of their mean size", "signs": "agree"}, "energy_over_that_at_4.4_Å_eV": {"rev-vdW-DF2": 0.52, "RPBE": 0.51, "BEEF-vdW": 0.53, "r²SCAN+rVV10": 0.59, "range": "0.08 eV, 15% of their mean size", "signs": "agree"}, "in_rev-vdW-DF2": {"move_off_the_site_Å": 0.66, "height_over_the_clean_face's_outermost_atoms_Å": -1.27, "nearest_neighbours_Å": {"Si": [2.46, 2.52, 2.6, 2.61], "Ti": [2.55, 2.57, 2.59, 2.61]}, "bader_charge_e": -0.48, "largest_move_of_a_film_atom_Å": 0.26, "it_and_its_neighbours_Å": "Mo 0.00 0.00 -1.27; Si 0.86 1.11 -3.28; Si 0.04 -2.27 -2.36; Ti -2.28 -1.09 -0.92; Ti -1.48 2.03 -1.83; Ti 1.64 1.98 -1.02; Si -0.04 -2.26 0.01; Ti 2.31 -1.11 -1.76; Si -1.57 -0.11 -3.35"}}, {"site_under_the_outermost_atoms_Å": 3.1, "the_guest_lies": "in the site", "formation_energy_eV": {"rev-vdW-DF2": 1.13, "RPBE": 1.05, "BEEF-vdW": 1.09, "r²SCAN+rVV10": 1.09, "range": "0.08 eV, 7% of their mean size", "signs": "agree"}, "energy_over_that_at_4.4_Å_eV": {"rev-vdW-DF2": -0.51, "RPBE": -0.52, "BEEF-vdW": -0.54, "r²SCAN+rVV10": -0.58, "range": "0.07 eV, 13% of their mean size", "signs": "agree"}, "in_rev-vdW-DF2": {"move_off_the_site_Å": 0.25, "height_over_the_clean_face's_outermost_atoms_Å": -2.97, "nearest_neighbours_Å": {"Ti": [2.59, 2.65, 2.71, 2.87, 2.91], "Si": [2.61, 2.63, 2.66, 2.7, 2.78, 2.9, 2.94]}, "bader_charge_e": -0.14, "largest_move_of_a_film_atom_Å": 0.17, "it_and_its_neighbours_Å": "Mo 0.00 0.00 -2.97; Ti 0.77 1.25 -0.84; Si 1.47 2.13 -3.37; Si -2.44 -0.86 -3.46; Ti -0.26 -1.94 -4.75; Si -0.84 -0.64 -0.53; Si 2.08 -0.99 -4.38; Ti 1.42 -1.88 -1.63; Si -1.57 1.87 -4.30; Ti 0.62 1.02 -5.58; Si 2.83 0.17 -2.33; Ti -2.40 1.09 -1.73; Si -0.91 -2.73 -2.37"}}, {"site_under_the_outermost_atoms_Å": 4.4, "the_guest_lies": "in the site", "formation_energy_eV": {"rev-vdW-DF2": 1.64, "RPBE": 1.57, "BEEF-vdW": 1.63, "r²SCAN+rVV10": 1.67, "range": "0.10 eV, 6% of their mean size", "signs": "agree"}, "in_rev-vdW-DF2": {"move_off_the_site_Å": 0.26, "height_over_the_clean_face's_outermost_atoms_Å": -4.45, "nearest_neighbours_Å": {"Si": [2.53, 2.6, 2.63, 2.71, 2.79, 3.02, 3.03], "Ti": [2.56, 2.6, 2.6, 2.91, 2.96]}, "bader_charge_e": -0.19, "largest_move_of_a_film_atom_Å": 0.17, "it_and_its_neighbours_Å": "Mo 0.00 0.00 -4.45; Si 1.09 0.89 -2.35; Ti -2.25 -1.19 -4.70; Ti -1.38 1.85 -5.64; Ti 1.78 1.89 -4.68; Si 0.03 -2.14 -5.93; Si -2.10 0.87 -3.12; Si 0.94 0.80 -6.86; Si 1.55 -1.95 -3.18; Ti 2.39 -1.18 -5.62; Ti -0.59 -1.04 -1.74; Si -1.36 -0.23 -7.14; Si -0.46 2.82 -3.42"}}], "run_times": ["rev-vdW-DF2 single points on a crystal at several volumes in VASP, 3 runs (1 to 6 atoms): 353 to 784 s each on 16 vCPUs (AMD EPYC).", "RPBE single points on a crystal at several volumes in VASP, 3 runs (1 to 6 atoms): 23 to 281 s each on 16 vCPUs (AMD EPYC).", "BEEF-vdW single points on a crystal at several volumes in VASP, 3 runs (1 to 6 atoms): 395 to 917 s each on 16 vCPUs (AMD EPYC).", "r²SCAN+rVV10 single points on a crystal at several volumes in VASP, 3 runs (1 to 6 atoms): 94 to 1,004 s each on 16 vCPUs (AMD EPYC).", "a search with the learned potential PET-MAD, 5 runs (54 atoms): 48 to 72 s each on 16 vCPUs (AMD EPYC, Intel Xeon).", "rev-vdW-DF2 relaxation of a slab in VASP, with the learned potential PET-MAD choosing the steps, 7 runs (54 atoms): 304 to 732 s each on 16 vCPUs (AMD EPYC, Intel Xeon).", "rev-vdW-DF2 single point on a slab in VASP, with Bader's charges by critic2, 6 runs (54 atoms): 451 to 818 s each on 16 vCPUs (AMD EPYC, Intel Xeon).", "RPBE, BEEF-vdW and r²SCAN+rVV10 single points on a slab in VASP, 5 runs (54 atoms): 1,650 to 3,118 s each on 16 vCPUs (AMD EPYC).", "rev-vdW-DF2 test for spin in VASP, 5 runs (54 atoms): 800 to 2,543 s each on 16 vCPUs (AMD EPYC, Intel Xeon)."]}